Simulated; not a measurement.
{"formula": "Zn(O2)F2", "space_group": "P2/c", "property": "orbital make-up of the electronic states", "method": {"name": "r²SCAN+rVV10, with Löwdin's projections of the states", "program": "our DFT code", "known_error": "In our tests on 61 crystals, our DFT code and VASP agreed within 0.05 eV on a centre and 1 point on a share nine times in ten, but another choice of orbitals often changes a share by 10 to 60% of itself, and typically moves a centre by 0.1 eV, or by 0.3 for an early metal's d and 0.7 for a metal's p."}, "notes": ["Our DFT code projects the states on free atoms' orbitals, made orthogonal by Löwdin's method, and our own script averages over energy, so counts and shares are approximate.", "A shell's centre is the mean energy of the middle 80% of its filled states, over all its element's atoms, and its marks are the means around their 10% and 90% points. Its count includes its share of the bonds, so a formally empty shell has one too.", "What a shell has below the lowest energy that is counted, as in the 2s bands of N, O and F, is left out, so its count can be short.", "In our tests against measurement (in arXiv:1505.05245 and arXiv:2007.11150), r²SCAN put the d states of Zn and Cd 1.6 to 3.2 eV too high.", "Energies are from the valence-band top, and states are counted down to −12 eV, or −17 for Zn 3d. A shell may have gaps between its marks, so its centre is a mean and needn't be a level. Weight in a distant band can pull a mark far out, and the centre too.", "The shares of the highest filled and the lowest empty state are means over any states that are degenerate with them. Those within 0.3 eV can differ, since a flatter band nearby can outweigh that state.", "The rest of the states lies in shells that aren't named, such as most elements' outer s, or in no orbital, as between the atoms. Most metals' empty p shells aren't projected on, so their neighbours' counts and shares take in part of that weight.", "The remaining notes are on the crystal's structure and ground state.", "A non-collinear magnetic order, of which none was calculated, may be lower.", "Where the moments lie on non-metals, the gap in r²SCAN+rVV10 can be far narrower than a hybrid functional's.", "r²SCAN+rVV10 can choose the wrong magnetic order, or give one to a crystal that really has none."], "structure": {"cell": {"a": 8.045, "b": 3.092, "c": 5.378, "beta": 90.67}, "sites": [["Zn", "2e", 0, 0.2492, 0.25], ["O", "4g", 0.425, 0.1895, 0.248], ["F", "4g", 0.121, 0.2509, 0.9189]], "relaxed_in": "r²SCAN+rVV10", "starting_structure": "a calculated one from the Alexandria database"}, "values": {"filled_shells": {"Zn 3d": {"electrons_per_atom": 10.0, "centre_eV": -4.52, "lower_mark_eV": -6.2, "upper_mark_eV": -2.3}, "O 2p": {"electrons_per_atom": 3.7, "centre_eV": -4.63, "lower_mark_eV": -7.3, "upper_mark_eV": -0.1}, "F 2p": {"electrons_per_atom": 5.8, "centre_eV": -4.25, "lower_mark_eV": -6.3, "upper_mark_eV": -2.1}}, "shares_within_0.3_eV_of_the_valence_band_top_percent": {"O 2p": 99, "F 2p": 1}, "shares_within_0.3_eV_of_the_conduction_band_bottom_percent": {"O 2p": 98, "the rest": 2}, "shares_of_the_highest_filled_state_percent": {"O 2p": 99}, "shares_of_the_lowest_empty_state_percent": {"O 2p": 98, "the rest": 2}}, "ground_state": {"method": "r²SCAN+rVV10", "program": "our DFT code", "energy_above_hull_meV_per_atom": 60, "magnetic_order": "antiferromagnetic"}, "notes_on_the_results": {"notes": ["The remaining notes are on the crystal's structure and ground state.", "The crystal's relaxation began in space group P-3m1 with 5 atoms in the primitive cell, and didn't keep that symmetry."]}, "run_times": {"this_property": ["Our DFT code, r²SCAN+rVV10 single point with density of states (20 atoms, 5×5×5 k-mesh, 1,100-point k-mesh for the density of states, spin-polarised): 1.7 min on 16 vCPUs (AMD EPYC)."]}}